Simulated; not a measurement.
{"guest": "N", "face": "Mo(321)", "about": "N on the face and between the atoms under it. That bears on whether it gathers at the face of a growing film of Mo, or is buried in it. The face was cut from the crystal with a = 3.15 Å. It has narrow (110) terraces, between close-packed steps.", "coverage": "1 N atom in the cell, or 1.8 on each nm²", "method": "Plane-wave PAW DFT in VASP 6.6.1, with its usual datasets at 450 eV. rev-vdW-DF2 made the structures, from the proposals of the learned potential PET-MAD. RPBE, BEEF-vdW and r²SCAN+rVV10 are single points on those, with all lengths scaled to each one's own lattice. The face is an ideal one, in a small cell with no other defect, and energies are electronic unless they say otherwise. The slab is Mo39, 9.9 Å thick with its lowest 12 atoms held, in a cell of 0.56 nm² by 23.6 Å. Its k-mesh is 3×3 for structures and 4×5 shifted for energies, which are extrapolated from a Gaussian smearing of 0.2 eV, and have a dipole correction. The slab's runs have no spin, and each state was tested for a magnet from one start in rev-vdW-DF2. Against rev-vdW-DF2's, lengths are +0.9% in RPBE, +0.6% in BEEF-vdW, +0.0% in r²SCAN+rVV10. A depth is measured from the surface that a ball of radius 4 Å traces as it rolls over the film's nuclei. An atom is on the face where that is negative, shallow down to 2.15 Å, and deep from there to 4.3 Å.", "search": "PET-MAD relaxed 224 starts of the atom, on the face and under it, and found 24 minima that leave the other atoms on their sites. DFT relaxed the lowest few of each zone, and also started in up to three shallow holes where PET-MAD has no minimum. A zone's state is the lowest that ended there. Any structure in which whole planes of the film had slid was set aside, even if lower, since these values are for the unfaulted film. PET-MAD then tried 61 bands between near minima, and 48 pushes of the atom. A top is the highest saddle that DFT converged on the lowest route that was found between two states, and was followed down on both sides. A route may begin at any site on the face whose depth is less than −0.8 Å, since moves along the face are taken to be easier. A lower state or route may exist, and a hop this near the face needn't have the bulk's barrier.", "known_errors": ["Our check against measurements, mostly quoted ones, had only lone atoms in pure metals, with no halogen and only two on a lattice site. It added the interstitials' zero-point energies. For the deepest H's energy against the enthalpy of solution in the bulk, in 14 cases (H), rev-vdW-DF2 was off by a mean 0.11 eV (24% of their mean size), and by 21% in the changes between them, which met our mark. The first figure is 42% in RPBE, 52% in BEEF-vdW and 23% in r²SCAN+rVV10. For the face's state against the deepest, beside the enthalpy of segregation, in 15 cases (C, S, Si and H), rev-vdW-DF2 was off by a mean 0.29 eV (23% of their mean size), and by 56% in the changes between them, which missed our mark. The first figure is 25% in RPBE, 25% in BEEF-vdW and 30% in r²SCAN+rVV10. Those on a lattice site were off by 0.70 eV (50%) and 0.75 eV (79%), against measurements that we had marked beforehand as weak.", "For the barriers against measured ones, most of which are of diffusion in the bulk and were set beside the inner hop's, in 15 cases (C, H, N and O), rev-vdW-DF2 was off by a mean 0.24 eV (18% of their mean size), and by 34% in the changes between them, which missed our mark. The first figure is 17% in RPBE, 19% in BEEF-vdW and 19% in r²SCAN+rVV10.", "In random samples, the differences between a case's states and tops moved by a mean 0.01 eV (1% of their mean size) and at most 0.10 eV, in 174 cases, with two more k-points each way in rev-vdW-DF2. Lone atoms' formation energies then moved by a mean 0.01 eV (1% of their mean size) and at most 0.14 eV, in 171 cases. The Bader charges' grid wasn't tested.", "Our DFT code, a second code with its own datasets, differed on the energies between states and tops by a mean 0.02 eV (1% of their mean size) and at most 0.14 eV, in 122 cases, and in r²SCAN+rVV10 by a mean 0.02 eV (1% of their mean size) and at most 0.15 eV, in 122 cases. It didn't repeat the formation energies.", "On lattice sites, a larger slab moved those differences in rev-vdW-DF2 by a mean 0.11 eV (13% of their mean size) and at most 0.53 eV, in 18 cases, and the formation energies by a mean 0.09 eV (5% of their mean size) and at most 0.59 eV, in 20 cases.", "Between the atoms, a larger slab moved those differences in rev-vdW-DF2 by a mean 0.08 eV (4% of their mean size) and at most 0.37 eV, in 9 cases, and the formation energies by a mean 0.05 eV (4% of their mean size) and at most 0.20 eV, in 9 cases.", "With three times the starts, on the same potential, 1 of 119 states and 1 of 15 tops were new or over 0.05 eV lower."], "states": {"on the face": {"formation_energy_eV": {"from": "NH3 less 3/2 H2, in the gas", "rev-vdW-DF2": -0.8, "RPBE": -0.32, "BEEF-vdW": -0.59, "r²SCAN+rVV10": -0.71, "range": "0.48 eV, 79% of their mean size", "signs": "agree"}, "in_rev-vdW-DF2": {"depth_Å": -0.9, "height_over_the_clean_face's_outermost_atoms_Å": 0.02, "nearest_neighbours_Å": {"Mo": [2.04, 2.07, 2.1, 2.14]}, "bader_charge_e": -1.24, "largest_move_of_a_film_atom_Å": 0.28, "strain_energy_of_the_film_without_its_guests_on_the_structures_mesh_eV": 0.48, "wavenumbers_cm-1": "334 451 471", "it_and_its_neighbours_Å": "N 0.00 0.00 0.02; Mo 0.24 1.92 -0.63; Mo 0.20 -2.06 0.03; Mo 1.34 -0.35 -1.56; Mo -1.56 -0.31 -1.42"}}, "shallow": {"formation_energy_eV": {"from": "NH3 less 3/2 H2, in the gas", "rev-vdW-DF2": 0.69, "RPBE": 1.31, "BEEF-vdW": 1.05, "r²SCAN+rVV10": 0.88, "range": "0.62 eV, 63% of their mean size", "signs": "agree"}, "energy_over_that_on_the_face_eV": {"rev-vdW-DF2": 1.49, "RPBE": 1.64, "BEEF-vdW": 1.64, "r²SCAN+rVV10": 1.59, "range": "0.15 eV, 9% of their mean size", "signs": "agree"}, "in_rev-vdW-DF2": {"depth_Å": 1.55, "height_over_the_clean_face's_outermost_atoms_Å": -2.58, "nearest_neighbours_Å": {"Mo": [1.96, 2.02, 2.12, 2.15, 2.17, 2.21]}, "bader_charge_e": -1.42, "largest_move_of_a_film_atom_Å": 0.6, "strain_energy_of_the_film_without_its_guests_on_the_structures_mesh_eV": 1.25, "wavenumbers_cm-1": "398 435 718", "it_and_its_neighbours_Å": "N 0.00 0.00 -2.58; Mo -1.01 0.22 -0.91; Mo 1.20 -0.35 -4.17; Mo -1.63 -0.29 -3.91; Mo 0.13 2.08 -3.09; Mo 1.84 0.19 -1.45; Mo 0.08 -2.18 -2.27"}}, "deep": {"formation_energy_eV": {"from": "NH3 less 3/2 H2, in the gas", "rev-vdW-DF2": 1.08, "RPBE": 1.65, "BEEF-vdW": 1.4, "r²SCAN+rVV10": 1.3, "range": "0.57 eV, 42% of their mean size", "signs": "agree"}, "energy_over_that_on_the_face_eV": {"rev-vdW-DF2": 1.88, "RPBE": 1.98, "BEEF-vdW": 1.98, "r²SCAN+rVV10": 2.01, "range": "0.13 eV, 7% of their mean size", "signs": "agree"}, "in_rev-vdW-DF2": {"depth_Å": 4.1, "height_over_the_clean_face's_outermost_atoms_Å": -5.2, "nearest_neighbours_Å": {"Mo": [1.95, 1.96, 2.16, 2.18, 2.18, 2.19]}, "bader_charge_e": -1.44, "largest_move_of_a_film_atom_Å": 0.51, "strain_energy_of_the_film_without_its_guests_on_the_structures_mesh_eV": 1.54, "wavenumbers_cm-1": "383 393 804", "it_and_its_neighbours_Å": "N 0.00 0.00 -5.20; Mo -1.10 0.31 -3.62; Mo 1.13 -0.34 -6.77; Mo 0.02 2.11 -5.65; Mo 1.77 0.25 -3.96; Mo 0.01 -2.15 -4.80; Mo -1.73 -0.28 -6.51"}}}, "barriers": {"rates": "By transition-state theory for one atom, at kT/h over the highest in free energy of the top and the two states, with no tunnelling or count of equivalent paths. Only that atom vibrates, harmonically and as in rev-vdW-DF2, with modes under 50 cm⁻¹ raised to that. At a top it has the two modes across its own motion.", "°C": [200, 300, 400], "from the face to the shallow state": {"route": "PET-MAD's route has 2 saddles, of which DFT tried the highest 2. DFT tried the tops of 2 routes.", "inward": {"barrier_eV": {"rev-vdW-DF2": 2.34, "RPBE": 2.43, "BEEF-vdW": 2.44, "r²SCAN+rVV10": 2.52, "range": "0.18 eV, 7% of their mean size"}, "rev-vdW-DF2_zero_point_change_to_the_top_eV": 0.0, "rev-vdW-DF2_prefactor_at_300_°C_per_s": "5.2e+12", "log10_rate_constant_per_s": {"rev-vdW-DF2": [-12.2, -7.9, -4.8], "RPBE": [-13.2, -8.6, -5.4], "BEEF-vdW": [-13.3, -8.7, -5.5], "r²SCAN+rVV10": [-14.2, -9.5, -6.2], "range": [2.0, 1.6, 1.4]}}, "outward": {"barrier_eV": {"rev-vdW-DF2": 0.85, "RPBE": 0.79, "BEEF-vdW": 0.8, "r²SCAN+rVV10": 0.93, "range": "0.14 eV, 17% of their mean size"}, "rev-vdW-DF2_zero_point_change_to_the_top_eV": -0.02, "rev-vdW-DF2_prefactor_at_300_°C_per_s": "6.9e+12", "log10_rate_constant_per_s": {"rev-vdW-DF2": [3.9, 5.5, 6.6], "RPBE": [4.6, 6.1, 7.1], "BEEF-vdW": [4.5, 6.0, 7.0], "r²SCAN+rVV10": [3.1, 4.8, 6.0], "range": [1.5, 1.3, 1.1]}}, "top_in_rev-vdW-DF2": {"depth_Å": 1.11, "height_over_the_clean_face's_outermost_atoms_Å": -2.28, "nearest_neighbours_Å": {"Mo": [1.93, 2.0, 2.0, 2.07]}, "bader_charge_e": -1.32, "largest_move_of_a_film_atom_Å": 0.5, "strain_energy_of_the_film_without_its_guests_on_the_structures_mesh_eV": 1.39, "wavenumbers_cm-1": "553 665", "it_and_its_neighbours_Å": "N 0.00 0.00 -2.28; Mo -1.38 -0.42 -0.99; Mo 1.65 -0.49 -1.26; Mo -0.34 1.71 -3.26; Mo 0.72 -0.81 -4.04"}, "minima_on_its_two_sides_in_rev-vdW-DF2": {"outer": {"is": "shallow", "depth_Å": 1.05, "eV_against_the_top_on_the_structures_mesh": -0.6}, "inner": {"is": "shallow", "depth_Å": 1.55, "eV_against_the_top_on_the_structures_mesh": -0.9}}}, "from the shallow state to the deep state": {"route": "PET-MAD's route has 4 saddles, of which DFT tried the highest 4. DFT tried the tops of 2 routes.", "inward": {"barrier_eV": {"rev-vdW-DF2": 1.33, "RPBE": 1.19, "BEEF-vdW": 1.21, "r²SCAN+rVV10": 1.4, "range": "0.21 eV, 16% of their mean size"}, "rev-vdW-DF2_zero_point_change_to_the_top_eV": -0.02, "rev-vdW-DF2_prefactor_at_300_°C_per_s": "6.5e+12", "log10_rate_constant_per_s": {"rev-vdW-DF2": [-1.2, 1.3, 3.0], "RPBE": [0.3, 2.5, 4.1], "BEEF-vdW": [0.1, 2.4, 3.9], "r²SCAN+rVV10": [-1.9, 0.7, 2.5], "range": [2.2, 1.8, 1.6]}}, "outward": {"barrier_eV": {"rev-vdW-DF2": 0.94, "RPBE": 0.85, "BEEF-vdW": 0.86, "r²SCAN+rVV10": 0.98, "range": "0.13 eV, 14% of their mean size"}, "rev-vdW-DF2_zero_point_change_to_the_top_eV": -0.02, "rev-vdW-DF2_prefactor_at_300_°C_per_s": "6.2e+12", "log10_rate_constant_per_s": {"rev-vdW-DF2": [3.0, 4.7, 5.9], "RPBE": [3.9, 5.5, 6.6], "BEEF-vdW": [3.8, 5.4, 6.5], "r²SCAN+rVV10": [2.5, 4.3, 5.6], "range": [1.4, 1.2, 1.0]}}, "top_in_rev-vdW-DF2": {"depth_Å": 2.82, "height_over_the_clean_face's_outermost_atoms_Å": -3.95, "nearest_neighbours_Å": {"Mo": [1.94, 1.96, 1.97, 1.97]}, "bader_charge_e": -1.34, "largest_move_of_a_film_atom_Å": 0.28, "strain_energy_of_the_film_without_its_guests_on_the_structures_mesh_eV": 1.29, "wavenumbers_cm-1": "630 664", "it_and_its_neighbours_Å": "N 0.00 0.00 -3.95; Mo -0.54 -1.86 -3.98; Mo 0.55 0.24 -5.82; Mo 1.47 0.91 -3.02; Mo -1.45 0.83 -2.92"}, "minima_on_its_two_sides_in_rev-vdW-DF2": {"outer": {"is": "deep", "depth_Å": 2.38, "eV_against_the_top_on_the_structures_mesh": -0.67}, "inner": {"is": "deep", "depth_Å": 3.33, "eV_against_the_top_on_the_structures_mesh": -0.89}}}}, "run_times": ["rev-vdW-DF2 single points on a crystal at several volumes in VASP (1 atoms): 353 s on 16 vCPUs (AMD EPYC).", "RPBE single points on a crystal at several volumes in VASP (1 atoms): 25 s on 16 vCPUs (AMD EPYC).", "BEEF-vdW single points on a crystal at several volumes in VASP (1 atoms): 420 s on 16 vCPUs (AMD EPYC).", "r²SCAN+rVV10 single points on a crystal at several volumes in VASP (1 atoms): 94 s on 16 vCPUs (AMD EPYC).", "a search with the learned potential PET-MAD, 6 runs (39 to 40 atoms): 13 to 1,030 s each on 16 vCPUs (AMD EPYC, Intel Xeon).", "rev-vdW-DF2 relaxation of a slab in VASP, with the learned potential PET-MAD choosing the steps, 15 runs (39 to 40 atoms): 467 to 2,622 s each on 16 vCPUs (AMD EPYC, Intel Xeon).", "rev-vdW-DF2 single point on a slab in VASP, with Bader's charges by critic2, 9 runs (39 to 40 atoms): 363 to 649 s each on 16 vCPUs (AMD EPYC, Intel Xeon).", "RPBE, BEEF-vdW and r²SCAN+rVV10 single points on a slab in VASP, 6 runs (39 to 40 atoms): 1,771 to 3,439 s each on 16 vCPUs (AMD EPYC, Intel Xeon).", "rev-vdW-DF2 test for spin in VASP (39 atoms): 1,044 s on 16 vCPUs (AMD EPYC).", "rev-vdW-DF2 test for spin, force constants of a guest, and single point without it in VASP, 5 runs (40 atoms): 1,907 to 3,489 s each on 16 vCPUs (AMD EPYC, Intel Xeon).", "rev-vdW-DF2 search for a saddle in VASP, with the learned potential PET-MAD choosing the steps, 10 runs (40 atoms): 915 to 2,358 s each on 16 vCPUs (AMD EPYC, Intel Xeon).", "rev-vdW-DF2 relaxations from a saddle's two sides in VASP, with the learned potential PET-MAD choosing the steps, 3 runs (40 atoms): 1,663 to 2,072 s each on 16 vCPUs (AMD EPYC, Intel Xeon).", "rev-vdW-DF2 relaxation of a molecule, and its single points in four functionals, in VASP, 2 runs (2 to 4 atoms): 132 to 197 s each on 16 vCPUs (AMD EPYC, Intel Xeon)."]}